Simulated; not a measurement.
{"property": "core-level binding energies and their shifts (XPS)", "surface": "bare AlN(10-10)", "species": "SiH4 (silane), after a reaction on the surface. It is split into SiH3 (bonded to the surface's N) and H (bonded to the surface's Al). Within the adsorbate 1 Si–H bond opened.", "structure_from": "r²SCAN+rVV10 in our DFT code relaxed it, after a search with a learned potential. That search was for the whole adsorbate and met this product on the way, so other products may lie lower, and the barrier to it wasn't calculated. In that functional it lies at -2.58 eV from the clean slab and the free adsorbate.", "series": ["Core levels of the products of the adsorption of the hydrides of Si, P, S and Cl on bare AlN(10-10), changing the element", "Core levels of the products of the adsorption of the chlorosilanes on bare AlN(10-10), changing the number of Cl", "Core levels of the products of the adsorption of the methylsilanes on bare AlN(10-10), changing the number of methyl groups", "Core levels of the products of the adsorption of the dimethylaminosilanes on bare AlN(10-10), changing the number of amino groups", "Core levels of the products of the adsorption of the compounds SiX4 on bare AlN(10-10), changing the ligands", "Core levels of the products of the adsorption of SiH4 on the bare nonpolar faces of hexagonal semiconductors, changing the compound", "Core levels of the products of the adsorption of SiH4 on AlN(10-10), changing how the surface is ended"], "slab": "The slab was cut from the bulk crystal, with 4 bilayers and a bare, relaxed back. The lowest 2 are held. Here its cell has 48 Al, 48 N, Si and 4 H in all, on 0.93 nm², which makes 1.08 of the added species per nm².", "definition": "A binding energy is the energy that takes one electron out of that atom's core shell, with the other electrons relaxed and the nuclei held, as in the main line of an X-ray photoelectron spectrum (XPS). It counts from the clean face's vacuum level, with the substrate's own lines held where they are on the clean face, as spectra are aligned in practice. A measured spectrum counts from the sample's Fermi level, and so lies several eV lower, so it's the distances between the lines here, the substrate's included, that compare with one. A shift is this line less the other, so that a positive one is a higher binding energy. Its initial-state part is the change in the depth of the shell's Kohn–Sham level without a hole, and its final-state part is the rest, which is negative where the hole is better screened. Satellites, multiplets and vibrations are left out.", "method": "Plane-wave PAW DFT in VASP 6.6.1, in r²SCAN, HSE06 and PBEsol, all on that one structure, with a cutoff of 450 eV, real-space projectors, Gaussian smearing of 0.05 eV, the Γ point, and the Coulomb kernel cut off across the vacuum. The PAW files are Al_GW, N_GW, Si_GW and H. Each energy is the difference of two self-consistent total energies, with and without the hole (ΔSCF). The hole is spherical and has no spin, and the rest of the core is frozen. The runs have no spin. The electron leaves the slab. Our own classical correction turns the thin slab, with a hole in every cell, into a thick solid with one hole. It treats the hole as a charge in a layered dielectric (after Komsa and Pasquarello, Phys. Rev. Lett. 110, 095505, 2013), whose permittivity is the slab's own answer to a field in r²SCAN. With a hole the bands' fillings are held, with few or no empty bands, so VASP's warnings of too few bands and of their order are expected. The energy is minimised until a step gains under 3 meV, or for at most 16 steps (twice, if those still gain over 30), in PBEsol from the ground state's orbitals, and then in each other functional from the last one's. That aims at the state which grows out of the ground state, though where the hole pulls an empty level down, electrons can drift into it. Charges are Bader's, from critic2, and count the hole's own. They're only a rough guide to a shift, since a hole makes its atom's basin swell, and the border between two atoms of one element moves easily. So a species' gain of Bader electrons overstates what the hole draws from the slab, most of all where its atom is bonded to the surface. A bond here is a distance within about 0.4 Å of the sum of two covalent radii. For H that is 0.3 Å, so a line's fragment may be named without an H that bridges to the surface.", "scale": "The calculation gives only differences, so each functional is made to match one measured line of each element, which no shift depends on: Si 2p3/2 at 107.1 eV in SiH4 gas (our estimate from the 107.3 eV that Ozaki et al., 2016 give for Si 2p, which we take for the doublet's centre); N 1s at 405.52 eV in NH3 gas (as given by Jana and Herbert, 2023); Al 2p3/2 at 72.7 eV from the Fermi level in aluminium (as given by Preobrajenski et al., 2021), with HSE06 made to match r²SCAN on AlCl3 gas instead. ", "known_errors": "Our lab check was on OH, water and small molecules on oxides, half of them on TiO₂. r²SCAN missed 14 measured shifts between two lines of one element in one sample by 0.30 eV on average, or 11% of their mean size (HSE06 by 0.31 eV and PBEsol by 0.29 eV), and by 1.1 at most, and had the right sign in 14 of the 14 of 0.2 eV or more. It missed 4 distances between lines of unlike elements by 0.34 eV on average, or 0.16% (HSE06 by 0.26 eV and PBEsol by 0.53 eV), and by 0.5 at most. That met our own marks. It had no case like this one, with such a species on this sort of substrate, so these values' errors may be larger. The scale of Al is set in a metallic crystal, and carries over to other materials less well. On such scales r²SCAN's binding energies of gases were off from measurements by -0.1 to +0.1 eV for Sn, -1.2 to -0.3 eV for Ti, -1.1 to -0.3 eV for Cr, +0.3 to +0.4 eV for Fe and +0.2 to +0.9 eV for Co (at most 0.3%), and no other element was tested. A distance between such a line and another element's has that error too, and shifts between like compounds should be surer. On the molecules by which we chose the PAW files, r²SCAN's shifts differed on average from those of all-electron PySCF, whose whole core relaxes, by 0.18 eV for Si (7%; 6 molecules; 0.11 eV in the final-state part alone), 0.04 eV for N (1%; 8 molecules; 0.02 eV in the final-state part alone) and 0.15 eV for Al (6%; 6 molecules; 0.09 eV in the final-state part alone). In tests on a few insulators and semiconductors, a line moved by 0.03 eV on average and 0.16 at most with the holes twice as far apart, at the same coverage (21 holes, in PBEsol); by 0.03 eV on average and 0.10 at most with a thicker slab (9 holes, in PBEsol); by 0.01 eV on average and 0.08 at most with a finer k-mesh (15 holes, in PBEsol); by 0.03 eV on average and 0.13 at most with a cutoff of 600 eV and exact projectors (9 holes, in r²SCAN). Between our thin slabs of one compound, the distance of the substrate's own lines from each other varies by up to about 0.4 eV (0.7 in SrTiO₃). No shift of a surface species from a free molecule was checked against measurements, and such a one also has the error of the face's vacuum level. The lines are for this coverage, and include the field of the species in the other cells. In three PBEsol tests outside metals, a quarter of the coverage moved a line by 0.14 to 0.37 eV, or 14 to 27% of the species' change to the vacuum level. A line also depends on its structure: bonds 0.02 Å shorter moved one molecule's Hf 4f by 0.22 eV.", "substrate": {"about": "Its own lines are of a hole on one atom near the clean slab's middle, which is only 4 Å under its outermost atoms, moved by their initial-state shifts to the mean of that element's atoms there.", "binding_energy_eV": {"Al 2p3/2": {"r²SCAN": 77.53, "HSE06": 77.4, "PBEsol": 77.48}, "N 1s": {"r²SCAN": 401.11, "HSE06": 401.12, "PBEsol": 401.35}}, "electronic_permittivity_in_the_slab's_middle_in_r²SCAN": 4.4, "change_of_the_vacuum_level_from_the_clean_face's_in_r²SCAN_eV": 0.11}, "lines": [{"line": "Si 2p3/2", "atom": "Si1", "which_is": "Si in SiH3, bonded to 3 H, and to N of the surface", "atoms_like_it_with_itself": 1, "bond_lengths_ang": {"H": [1.47, 1.48, 1.57], "surface N": [1.72]}, "height_over_the_clean_face's_outermost_heavy_atom_ang": 1.7, "binding_energy_eV": {"r²SCAN": 106.3, "HSE06": 106.33, "PBEsol": 106.22}, "shifts": [{"from": "free SiH4's Si bonded to 4 H", "eV": {"r²SCAN": -0.8, "HSE06": -0.77, "PBEsol": -0.88}, "initial-state_part_in_r²SCAN_eV": 1.05, "final-state_part_in_r²SCAN_eV": -1.85}], "in_r²SCAN": {"bader_charge_without_and_with_the_hole_e": [2.71, 2.0], "species'_gain_of_bader_electrons_with_the_hole": 0.49, "correction_for_the_hole's_images_already_included_eV": 3.54}}, {"line": "N 1s", "atom": "N2", "which_is": "surface N bonded to 3 Al, and to Si of the species", "atoms_like_it_with_itself": 1, "bond_lengths_ang": {"Al": [1.91, 1.92, 1.96], "species Si": [1.72]}, "height_over_the_clean_face's_outermost_heavy_atom_ang": 0.0, "binding_energy_eV": {"r²SCAN": 402.14, "HSE06": 402.14, "PBEsol": 402.31}, "shifts": [{"from": "the substrate's own line", "eV": {"r²SCAN": 1.03, "HSE06": 1.02, "PBEsol": 0.95}, "initial-state_part_in_r²SCAN_eV": 0.71, "final-state_part_in_r²SCAN_eV": 0.32}], "in_r²SCAN": {"bader_charge_without_and_with_the_hole_e": [-2.39, -1.78], "correction_for_the_hole's_images_already_included_eV": 3.36}}, {"line": "Al 2p3/2", "atom": "Al3", "which_is": "surface Al bonded to H and 3 N", "atoms_like_it_with_itself": 1, "bond_lengths_ang": {"H": [1.61], "N": [1.88, 1.88, 1.96]}, "height_over_the_clean_face's_outermost_heavy_atom_ang": 0.1, "binding_energy_eV": {"r²SCAN": 78.03, "HSE06": 77.92, "PBEsol": 77.95}, "shifts": [{"from": "the substrate's own line", "eV": {"r²SCAN": 0.5, "HSE06": 0.51, "PBEsol": 0.47}, "initial-state_part_in_r²SCAN_eV": 0.3, "final-state_part_in_r²SCAN_eV": 0.2}], "in_r²SCAN": {"bader_charge_without_and_with_the_hole_e": [2.36, 2.54], "correction_for_the_hole's_images_already_included_eV": 3.33}}], "agreement_of_the_functionals": {"shifts_whose_sign_they_agree_on": 3, "shifts_whose_sign_they_disagree_on": 0, "their_mean_span": "0.08 eV, or 10% of the shifts' mean size"}, "clean_face's_top_atoms'_binding_energies_in_r²SCAN_eV": ["N bonded to 3 Al, 0.0 Å deep: 400.17", "Al bonded to 3 N, 0.2 Å deep: 78.31", "Al bonded to 4 N, 0.8 Å deep: 77.14", "N bonded to 4 Al, 0.8 Å deep: 401.69"], "structure": {"about": "In Å, with z along the outward normal. The atoms with lines are numbered, and the rest of the species and the slab's nearest atoms follow.", "cell_ang": [[10.556, 0.0, 0.0], [-4.685, 8.773, 0.0], [0.0, 0.0, 22.0]], "atoms": ["Si1 0.00 0.00 0.00", "N2 0.28 -0.53 -1.61", "Al3 1.21 -2.26 -1.54", "H 1.19 0.39 0.78", "H -0.74 1.38 -0.14", "H -0.99 -0.77 0.78", "H 1.31 -2.45 0.05", "N 0.12 -3.47 -2.50", "N 2.81 -2.03 -2.50", "Al -1.20 2.25 -1.76", "Al -1.38 -0.81 -2.51", "Al 1.44 0.70 -2.51", "N -2.22 0.88 -2.51", "N 0.50 2.34 -2.51", "Al -3.68 3.61 -2.43", "Al -0.96 5.06 -2.43", "N -2.03 3.80 -1.68", "N 3.04 0.88 -1.67", "N -2.42 -2.04 -1.67", "N -1.06 -1.28 -4.31", "N 1.65 0.16 -4.31", "Al 3.86 -0.68 -1.86", "Al -1.59 -3.59 -1.86", "Al -0.16 -2.96 -4.32", "Al 2.54 -1.51 -4.32"]}, "run_times": ["the ground state of a slab in VASP, in PBEsol and then r²SCAN and then HSE06, with its answer to a field (101 atoms): 520 s on 16 vCPUs (AMD EPYC).", "a core hole of a slab in VASP, in PBEsol and then r²SCAN and then HSE06, 3 runs (101 atoms): 200 to 311 s each on 16 vCPUs (Intel Xeon)."]}